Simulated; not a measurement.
{"formula": "CuFeS2", "space_group": "I-42d", "property": "the electronic and static permittivities, Born charges and optical vibrations at Γ", "method": {"name": "the dielectric response, starting from the crystal as relaxed in r²SCAN+rVV10", "program": "our DFT code", "run_in": "PBEsol+U", "as_run": ["Perturbation theory here doesn't take r²SCAN+rVV10 with spin, so the crystal was relaxed again in PBEsol+U, with a U of 3.5 eV on Fe. Its cell is then the same size, and its gap on the k-mesh is 0.71 eV."], "in_general": "Perturbation theory gives the electronic permittivity and Born charges, without dispersion corrections. Where it can't take the ground state's functional, the crystal is relaxed in another. Harmonic vibrations give the ions' part. Against measurements, r²SCAN's electronic permittivity was typically 5% off (HSE06's 2%), at worst 31% high or 66% low, and the top frequency 3%. Across 120 crystals, r²SCAN's static permittivity was typically 4% off below 20, and 21% above. Our DFT code gives the electrons' response and force constants. A repeat uses VASP. Our own scripts take slopes where VASP gives only forces or Berry phases, impose symmetry and sum rules, find the modes, and apply Gonze and Lee's formulas.", "caveats": ["In our tests on other crystals, without a U, PBEsol's electronic permittivity was typically 10% above measurement, and more at narrow gaps."]}, "notes": ["Our DFT code calculated the response to a field and the vibrations at Γ by perturbation theory in PBEsol+U, for the relaxed crystal, in its magnetic order."], "values": {"electronic_permittivity": 18.46, "static_permittivity": 21.1, "refractive_index": 4.297, "birefringence": 0.06, "lowest_optical_vibration_at_Γ_in_cm⁻¹": 80, "highest_vibration_at_Γ_without_the_longitudinal_shift_in_cm⁻¹": 352, "highest_vibration_at_Γ_with_the_longitudinal_shift_in_cm⁻¹": 372}, "structure": {"cell": {"a": 5.242, "c": 10.348}, "sites": [["Cu", "4a", 0, 0, 0], ["Fe", "4b", 0, 0, 0.5], ["S", "8d", 0.2543, 0.25, 0.125]], "relaxed_in": "r²SCAN+rVV10", "starting_structure": "a measured one from the Crystallography Open Database"}, "notes_on_the_results": {"notes": ["Perturbation theory here doesn't take r²SCAN+rVV10 with spin, so the crystal was relaxed again in PBEsol+U, with a U of 3.5 eV on Fe. Its cell is then the same size, and its gap on the k-mesh is 0.71 eV. In our tests on other crystals, without a U, PBEsol's electronic permittivity was typically 10% above measurement, and more at narrow gaps.", "Electronic permittivity ε∞, with the ions held: 18.63 in the plane of a and b and 18.12 along c, with a mean of 18.46. Well below the gap and above the vibrations, the mean gives a refractive index of 4.297, and the birefringence is 0.060, with the lower index for a field along c.", "Born charges in e, as means over directions: Cu +0.55, Fe +2.85, S −1.70 (principal values −3.02, −1.62 and −0.47).", "Static permittivity, with the ions free and the cell held: 21.3 in the plane of a and b and 20.8 along c, with a mean of 21.1. Of the 2.68 that the ions add to the mean, 0.83 comes from the vibration at 326 cm⁻¹ (kinetic energy 65% S and 32% Fe), 0.67 from that at 352 cm⁻¹ (73% S and 26% Fe) and 0.59 from that at 346 cm⁻¹ (69% S and 31% Fe). The lowest vibration that adds 0.1 or more is at 281 cm⁻¹ (72% S and 23% Cu), and adds 0.17. The polar vibrations' mean frequency, weighted by what each adds and taken over inverse squares, is 292 cm⁻¹. That leaves out those under 100 cm⁻¹, which together add only 0.08.", "Optical vibrations at Γ, without the longitudinal shift, in cm⁻¹: 80* (×2), 93*, 98, 100* (×2), 187* (×2), 195, 281*, 285* (×2), 299, 302, 326* (×2), 327, 342, 346* (×2), 352*. Those marked * are infrared-active. The lowest one's kinetic energy is 70% Cu and 21% S, and the highest one's 73% S and 26% Fe. With the field that a long polar wave brings, the highest frequency in any direction is 372 cm⁻¹."]}, "run_times": {"this_calculation": ["Our DFT code, PBEsol+U single point, 3 runs (8 atoms, spin-polarised): from 14 s (75 k-points) to 45 s (256 k-points) on 4 vCPUs (Intel Xeon), summing to 1.7 min.", "Our DFT code, PBEsol+U relaxation (8 atoms, 147 k-points, spin-polarised, 5 steps): 90 s on 4 vCPUs (Intel Xeon).", "Our DFT code, PBEsol+U single point with band energies (8 atoms, 245 k-points, bands at 128 k-points, spin-polarised): 13 s on 16 vCPUs (AMD EPYC).", "Our DFT code, PBEsol+U single point with band energies, 2 runs (8 atoms, 245 k-points, spin-polarised): 46 s (bands at 15 k-points) and 49 s (bands at 28 k-points) on 4 vCPUs (Intel Xeon).", "Our DFT code, PBEsol+U DFPT Γ-point phonons, permittivity and Born charges with their ground state (8 atoms, 245 k-points, 384-point k-mesh for the field's response in a reduced basis, spin-polarised): 7.8 min on 16 vCPUs (Intel Xeon).", "Together these used 2.5 vCPU-hours."]}}